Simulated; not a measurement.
{"formula": "Sr2Ca4As3F2", "space_group": "I4/mmm", "property": "optical response and colour of a metal", "method": {"name": "r²SCAN", "program": "dft", "known_error": "In our tests on 21 metals, its reflectance near 633 nm missed the measured one by 4 percentage points in the median, but by 19 to 28 in copper, TiN and AuAl₂, and in an earlier test by 38 in VN."}, "notes": ["The spectrum is that of independent particles, without local fields or spin–orbit coupling. The free electrons' damping isn't calculated, but taken as 0.1 eV. The transitions between bands are smeared by 0.1 eV, and their lifetimes, which would smooth peaks and dips, are left out.", "A reflectance is a flat surface's at normal incidence, and the colour is that of its mirror reflection in daylight. They and ε are means over polarisations. The film is free-standing and has that mean ε, and the sunlight is AM1.5G. The sphere is far smaller than the wavelength, and a value for a range is a mean over photon energy.", "The lowest plasmon is taken as the first energy at which ε₁ rises through zero with an ε₂ under 2, or under 5 if that zero is sharp. The strongest peak of energy loss can lie far higher."], "values": {"unscreened_plasma_energy_of_free_electrons_eV": 1.91, "least_unscreened_plasma_energy_over_polarisations_eV": 0.37, "polarisation_of_plasmon_and_onset": "across c", "lowest_plasmon_eV": 0.87, "interband_onset_eV": null, "width_of_clear_window_above_plasmon_eV": 0.04, "reflectance_percent": {"450 nm": 29, "550 nm": 21, "633 nm": 17, "650 nm": 18}, "permittivity_at_633_nm": {"ε1": 5.5, "ε2": 1.9}, "interband_ε2": {"0.5 eV": 6.6, "0.75 eV": 1.4, "1 eV": 2.9, "1.25 eV": 4.3, "1.5 eV": 1.8, "2 eV": 1.6, "3 eV": 6.5, "5 eV": 7.6}, "colour_CIELAB": {"L*": 53, "a*": -1, "b*": -13, "C*": 13}, "sunlight_absorbed_by_an_opaque_piece_percent": 75, "daylight_through_a_10_nm_film_percent": 76, "width_of_hyperbolic_range_eV": 0.25, "absorption_of_a_small_sphere_in_water_um2_per_um3": {"400 to 700 nm": 5.3, "700 to 1350 nm": 6.4}, "mean_interband_ε2_from_800_to_2500_nm": 3.2}, "structure": {"cell": {"a": 4.662, "c": 24.109}, "sites": [["Sr", "4e", 0, 0, 0.2993], ["Ca", "8g", 0, 0.5, 0.0771], ["As", "2a", 0, 0, 0], ["As", "4e", 0, 0, 0.1675], ["F", "4e", 0, 0, 0.4047]], "relaxed_in": "r²SCAN", "starting_structure": "a calculated one from the Alexandria database"}, "ground_state": {"method": "r²SCAN", "program": "dft", "energy_above_hull_meV_per_atom": 64, "magnetic_order": "none"}, "notes_on_the_results": {"notes": ["The free electrons' plasma energy is 1.91 eV (2.3 across c and 0.4 along c). The plasmon is given for light polarised across c, where the crystal conducts best. With the transitions between bands, the lowest plasmon lies at 0.87 eV, where that polarisation's ε₁ rises through zero and ε₂, with the free electrons' part, is 1.4. By axis, the lowest plasmons are: 0.87 eV across c and none under 8 eV along c.", "Up to 8 eV, the mean ε₂ of the transitions between bands has local peaks of 6.0 at 0.4 eV, 4.6 at 1.2 eV, 2.6 at 1.8 eV and 8.6 at 3.6 eV. For light polarised across c, the ε₂ of the transitions between bands is already over 1 at 0.3 eV, the lowest energy that is looked at, so no onset is given. But it falls under 1 higher up. Counting only energies below 5 eV, it stays there longest from 1.97 eV, and that stretch ends at 2.49 eV. It stays under 1 from the plasmon up to 0.91 eV, which is a clear window of 0.04 eV, less than the transitions are smeared by.", "At 633 nm, by axis, ε is 4.2 + 1.1i across c and 7.9 + 3.6i along c. Depending on the polarisation, it reflects 13% across c and 25% along c, a contrast of 13 points by the unrounded values.", "Between 0.5 and 5 eV, a small sphere of it in water absorbs with its most prominent peak at 0.79 eV, where its cross-section for each volume is 33 μm² per μm³ and ε is −3.2 + 1.7i for the polarisation that absorbs most. By 5 eV that cross-section has risen further, to 45. The sphere's plasmon needs ε₁ near −3.5 and a small ε₂.", "From 0.58 eV to 0.83 eV the crystal is hyperbolic: ε₁ is negative for one polarisation and positive for another, and in both larger in size than ε₂. The loss matters least at 0.76 eV, where ε is −4.7 + 2.0i across c and 8.9 + 2.1i along c. Its lower end is set by the negative ε₁, and just beyond it ε is −12 + 12i across c. Its upper end is set by the negative ε₁, and just beyond it ε is −1.1 + 1.4i across c."]}, "run_times": {"this_property": ["r²SCAN single point with independent-particle optics (11 atoms, 256 k-points, 128-point k-mesh for the optics, 166 bands, k·p interpolation between the k-points): 85 s on 4 vCPUs (AMD EPYC)."]}}